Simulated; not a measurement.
{"formula": "RbEuO2", "space_group": "R-3m", "property": "lattice thermal conductivity", "of": {"temperature_K": 300}, "method": {"name": "the phonons' Boltzmann equation with three-phonon, four-phonon and isotope scattering but none by spins, and wave-like tunnelling between branches, on forces from r²SCAN", "program": "The DFT code, phono3py 4.13 and FourPhonon 1.3, with our own scripts for the force constants", "known_error": "In our test of r²SCAN near 300 K on 44 crystals that are bonded in three dimensions, it lay typically 13% above single crystals' measured values and 50% above polycrystals', and one in ten was off by a factor of 2. None of those was a metal or a magnet, or held hydrogen."}, "notes": ["The conductivity is a mean over directions, for the perfect lattice as it is at 0 K, whether or not that survives to this temperature.", "The force constants were fitted to the forces in 108 randomly displaced supercells, without the long-range forces of Born charges, for which the crystal's gap in r²SCAN is too narrow.", "The forces are those of the ferromagnetic state that was calculated, at 0 K. Heat that the spins carry is left out, and so is their scattering of phonons. That scattering would lower the lattice's part, above all where the spins are disordered. In our test at 300 K, MnF₂, MnO and MnTe, and NiO and Fe₂O₃ with a U, came out at 0.7 to 1.4 times their measured conductivities, but Cr₂O₃ at 3.4 times.", "The strongest bonds set the cubic forces' share, which says little of a loosely held atom.", "The carriers' medians are weighted by the heat that each mode carries, and that of the free path needn't be the product of the other two. These medians follow whichever modes still carry the heat, so more scattering can raise them.", "The carriers' speed along a direction is only its part that way, and the figures that name no direction are of the mean.", "Branches are counted from the lowest at each wavevector.", "The phonons' mesh has 3,969 wavevectors, and a listed mode's share of the heat is that of all its equivalent wavevectors together. The modes nearest Γ also stand for the longer waves that the mesh misses, so their shares, and those of the lowest frequencies, depend on the mesh.", "Tunnelling between branches is in the conductivity, and is left out of the shares of the heat and of the medians.", "The grains' walls are taken to scatter every phonon. The values by axis within one grain include tunnelling.", "The heat capacity and the diffusivity too are the vibrations' alone.", "Wavevectors q are in the reciprocal axes of the conventional cell.", "The remaining notes are on the crystal's structure and ground state.", "r²SCAN puts Eu's filled 4f levels too high, which narrows the gap of a compound of divalent Eu or closes it, and its volume can be 5% too small. It also binds trivalent Eu too weakly, by about 0.6 eV for each Eu atom beyond its usual error, in our test against measurement.", "Beside the open 4f shell of trivalent Ce, Eu or Yb, the gap in r²SCAN usually opens at the 4f levels, and was 4 to 8 times too narrow in our tests on five oxides.", "r²SCAN can choose the wrong magnetic order, or give one to a crystal that really has none."], "caution": "The crystal's structure or ground state is in some doubt; see the notes after the results.", "values": {"conductivity_W_per_m_K": 6.9, "conductivity_by_axis_W_per_m_K": {"a": 8.4, "b": 8.4, "c": 3.9}, "isotopically_pure_conductivity_W_per_m_K": 6.9, "conductivity_in_100_nm_grains_W_per_m_K": 5.2, "conductivity_by_axis_within_one_100_nm_grain_W_per_m_K": {"a": 6.4, "b": 6.4, "c": 2.8}, "frequency_below_which_heat_is_carried_in_100_nm_grains_cm-1": {"50%": 86, "90%": 167}, "percent_of_heat_by_the_lowest_three_branches_in_100_nm_grains": 53, "lattice_thermal_diffusivity_mm2_per_s": 3.3, "isochoric_heat_capacity_MJ_per_m3_K": 2.08, "heat_carriers": {"median_free_path_nm": 18, "median_speed_km_per_s": 2.3, "median_lifetime_ps": 8.2, "percent_of_heat_capacity_that_carries_half_the_heat": 4.0}, "heat_carriers_along_the_best_direction": {"median_speed_km_per_s": 1.8, "median_lifetime_ps": 7.6, "percent_of_heat_capacity_that_carries_half_the_heat": 3.0}, "heat_carriers_along_the_worst_direction": {"median_speed_km_per_s": 1.6, "median_lifetime_ps": 12, "percent_of_heat_capacity_that_carries_half_the_heat": 0.67}, "frequency_below_which_heat_is_carried_cm-1": {"50%": 77, "90%": 146}, "percent_of_heat_by_frequency_cm-1": {"0 to 50": 29, "50 to 100": 40, "100 to 150": 21, "150 to 200": 3, "200 to 250": 0, "250 to 300": 3, "over 300": 4}, "percent_of_heat_by_branch": {"1": 14, "2": 24, "3": 22, "4": 12, "5": 16, "6": 5, "7 to 12": 6}, "modes_that_carry_the_most_heat": [{"branch": 3, "at": "q = (1/21, 0, 0)", "equivalent_wavevectors": 6, "frequency_cm-1": 26, "speed_km_per_s": 4.8, "lifetime_ps": 73, "percent_of_heat": 3.9}, {"branch": 2, "at": "q = (1/21, 0, 0)", "equivalent_wavevectors": 6, "frequency_cm-1": 15, "speed_km_per_s": 3.0, "lifetime_ps": 140, "percent_of_heat": 2.8}, {"branch": 1, "at": "q = (1/21, 0, 1/3)", "equivalent_wavevectors": 6, "frequency_cm-1": 19, "speed_km_per_s": 2.6, "lifetime_ps": 100, "percent_of_heat": 1.6}, {"branch": 2, "at": "q = (0, 1/21, 1/3)", "equivalent_wavevectors": 6, "frequency_cm-1": 23, "speed_km_per_s": 2.9, "lifetime_ps": 63, "percent_of_heat": 1.2}, {"branch": 2, "at": "q = (1/21, 0, 1/3)", "equivalent_wavevectors": 6, "frequency_cm-1": 22, "speed_km_per_s": 2.8, "lifetime_ps": 65, "percent_of_heat": 1.2}, {"branch": 3, "at": "q = (0, 1/21, 1/3)", "equivalent_wavevectors": 6, "frequency_cm-1": 32, "speed_km_per_s": 4.1, "lifetime_ps": 24, "percent_of_heat": 0.9}, {"branch": 3, "at": "q = (1/21, 1/21, 1/3)", "equivalent_wavevectors": 12, "frequency_cm-1": 46, "speed_km_per_s": 4.1, "lifetime_ps": 14, "percent_of_heat": 0.8}, {"branch": 3, "at": "q = (0, 0, 1/3)", "equivalent_wavevectors": 2, "frequency_cm-1": 25, "speed_km_per_s": 4.4, "lifetime_ps": 40, "percent_of_heat": 0.8}], "heat_capacity_weighted_anharmonic_linewidth_percent_of_frequency": 1.9, "cubic_forces_at_classical_thermal_displacements_percent_of_harmonic": 18, "four_phonon_percent_of_heat_carrying_phonons_scattering": 13, "tunnelling_percent_of_conductivity": 2}, "structure": {"cell": {"a": 3.581, "c": 19.412}, "sites": [["Rb", "3a", 0, 0, 0], ["Eu", "3b", 0, 0, 0.5], ["O", "6c", 0, 0, 0.2258]], "relaxed_in": "r²SCAN", "starting_structure": "a measured one from the Crystallography Open Database"}, "ground_state": {"method": "r²SCAN", "program": "dft", "energy_above_hull_meV_per_atom": 0, "magnetic_order": "ferromagnetic", "kind_of_order_is_decided_in_this_method": false}, "notes_on_the_results": {"notes": ["The conductivity would be 19% higher without four-phonon scattering, and 7% lower in the relaxation-time approximation.", "Our own correction for the longest sound waves, which phono3py's mesh samples poorly, gives 6% of the conductivity.", "By the fitted force constants, the lowest optical mode at Γ is 68 cm⁻¹, moving the atoms mostly perpendicular to c, with 68% of its kinetic energy on Rb and 29% on Eu; and the lowest mode of the waves that double the cell, at q = (0, 0, 3/2), is 43 cm⁻¹, moving the atoms mostly perpendicular to c, with 87% of its kinetic energy on Eu and 13% on O. A mode can be low because its atoms are heavy, so these shares needn't show which atom is held most loosely.", "A separate calculation of its harmonic spectrum, by frozen waves, found no imaginary mode at its own wavevectors.", "The remaining notes are on the crystal's structure and ground state.", "Its Eu has a moment of about 6 μB, which marks it as trivalent, or nearly so. The real trivalent ion has no moment in its ground state, since its orbital moment, which is left out here, cancels its spin. r²SCAN also puts its one empty majority-spin 4f level at or just above the Fermi level, which closes any real gap or makes it far too narrow.", "The magnetic order is undecided, since the lowest states are too close to rank with confidence."]}, "run_times": {"this_property": ["Drawing of randomly displaced supercells: 1 s on 4 vCPUs (AMD EPYC).", "r²SCAN single point, 112 runs (spin-polarised): from 11 s (20 atoms, 42 k-points) to 93 s (32 atoms, 80 k-points) on 16 vCPUs, summing to 58 min.", "phono3py and FourPhonon, phonon Boltzmann transport with three-phonon scattering and randomly sampled four-phonon processes, after a fit of force constants to given forces (4 atoms, 3,969 three-phonon q-points): 3.6 min on 16 vCPUs (Intel Xeon).", "Together these used 16 vCPU-hours."]}}